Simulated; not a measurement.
{"formula": "Hf3Ir3GaGe2", "space_group": "P-62m", "property": "plasma frequency and Fermi velocity", "method": {"name": "r²SCAN", "program": "The DFT code and BoltzTraP2 26.3.1", "known_error": "In our tests on 28 metals, its plasma frequencies missed the measured ones by 13% in the median and were mostly too high, most of all in the magnets Fe and FeSn, at 1.7 and 2.6 times the measured."}, "notes": ["BoltzTraP2 interpolated the bands from 126 irreducible k-points. The sums over the Fermi surface are at 300 K, without spin–orbit coupling. The plasma frequency is Drude's, unscreened. All electrons are taken to have one mean free path λ, which isn't calculated. Correlations that make electrons heavier are left out."], "structure": {"cell": {"a": 6.522, "c": 3.997}, "sites": [["Hf", "3f", 0.4306, 0, 0], ["Ir", "3g", 0.7536, 0, 0.5], ["Ga", "1a", 0, 0, 0], ["Ge", "2d", "1/3", "2/3", 0.5]], "relaxed_in": "r²SCAN", "starting_structure": "a calculated one, made by putting other elements into a structure from the Materials Project or the Crystallography Open Database and relaxing it with the learned potential PET-OMat"}, "values": {"plasma_frequency_eV": 3.49, "rms_fermi_velocity_1e5_m_per_s": 5.0, "resistivity_times_mean_free_path_1e-16_ohm_m2": 20.8, "lowest_plasma_frequency_eV": 2.16, "highest_plasma_frequency_eV": 5.22, "resistivity_times_mean_free_path_along_best_axis_1e-16_ohm_m2": 9.53, "resistivity_times_mean_free_path_along_worst_axis_1e-16_ohm_m2": 50.9}, "ground_state": {"method": "r²SCAN", "program": "dft", "energy_above_hull_meV_per_atom": 0, "magnetic_order": "none"}, "notes_on_the_results": {"notes": ["The plasma frequency is 2.16 eV in the ab plane and 5.22 along c, with a root mean square of 3.49. On their own k-mesh, these sums have 0.31 states per eV and atom at the Fermi level.", "The resistivity times λ is 50.9 × 10⁻¹⁶ Ω m² in the ab plane and 9.53 along c, with a harmonic mean of 20.8."]}, "run_times": {"this_property": ["r²SCAN single point with band energies, 2 runs (9 atoms, 360 k-points): 27 s (bands at 56 k-points) and 37 s (bands at 126 k-points) on 4 vCPUs (AMD EPYC).", "r²SCAN single point with band energies (9 atoms, 360 k-points, bands at 320 k-points): 28 s on 16 vCPUs (AMD EPYC).", "BoltzTraP2, band interpolation and Boltzmann transport, 2 runs (9 atoms, 5 bands): 3 s (56 irreducible k-points) and 4 s (126 irreducible k-points) on 4 vCPUs (Intel Xeon).", "Together these used 12 vCPU-minutes."]}}